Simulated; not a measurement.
{"material": "amorphous Al₆₃Mg₂₇Hf₅Si₅ oxynitride with 29% N", "family": "amorphous high-κ oxides", "design": {"base": "Al", "second": "Hf", "second_percent": 5, "third": "Si", "third_percent": 5, "fourth": "Mg", "fourth_percent": 27, "nitrogen": 29}, "nominal_atomic_percent": {"Al": 28.18, "Hf": 2.24, "Mg": 12.08, "N": 16.03, "O": 39.24, "Si": 2.24}, "method": "One cell of this glass, which learned potentials quenched from the melt and DFT then relaxed. One cell's values scatter about the glass's. Springs kept the hot anions from pairing. So fast a quench leaves more disorder than a real glass has, and the composition may really crystallise or unmix. VASP then calculated the cells in r²SCAN+rVV10 at one k-point, without spin. A cell counts as relaxed if no force is over 0.15 eV/Å. A learned potential proposes how the ions follow a strain or a field, and directions in which it slides are pinned. That can leave one cell's modulus a fifth too high. The moduli are Voigt's averages, an upper bound. Neighbours are counted within 1.32 times the cation's usual distance to its three nearest anions, and their means are over the cations. The mean bond length averages each kind of bond's median. The formation energy is from the elements' crystals and molecules, whose runs had their own cutoff and k-meshes, with no correction. The electrons' responses are plain r²SCAN's. The spectrum is of independent electrons on a finer mesh, with the empty bands raised by HSE06's shift. Tauc's line is fitted where α is 30,000 to 200,000 per cm, and no gap is given where it ends well below the cells' lowest transitions. The index is at 633 nm, from ε∞ in a finite field, with that spectrum's dispersion.", "check_against_measurements": {"summary": "Against measurements on dense films and bulk glasses of oxides and oxynitrides, this method's mean error, and its root-mean-square error in a change, were: density 1% low and 5% (45 cases); Young's modulus 18% low and 21% (29 cases); index 1% high and 3% (34 cases); dielectric constant κ 3% low and 37% (76 cases); Tauc gap 13% low and 23% (31 cases, and 1 with no value). Over amorphous materials of all sorts, they were 1% high and 2% for 50 bond lengths, and 1% high and 13% for 53 coordination numbers. No formation energy or thermal conductivity was compared.", "properties": {"density": {"bar": "met", "least_change_taken_as_resolved": "12%"}, "Young's modulus": {"bar": "missed, with an error in a change of 21% (23% among films), against a bar of 11% and 64% for predicting no change", "least_change_taken_as_resolved": "26%"}, "refractive index": {"bar": "missed, with an error in a change of 4.1% among films, against a bar of 3.5% and 19% for predicting no change", "least_change_taken_as_resolved": "7%"}, "dielectric constant κ": {"bar": "missed, with an error in a change of 37% (45% among films), against a bar of 15% and 90% for predicting no change", "least_change_taken_as_resolved": "57%"}, "Tauc gap": {"bar": "missed, with an error in a change of 23%, against a bar of 9% and 39% for predicting no change", "least_change_taken_as_resolved": "26%"}, "mean bond length": {"bar": "missed, with an error in a change of 2.7% among films, against a bar of 2% and 22% for predicting no change", "least_change_taken_as_resolved": "4%"}, "mean coordination number": {"bar": "missed, with an error in a change of 13% (15% among films), against a bar of 10% and 69% for predicting no change", "least_change_taken_as_resolved": "17%"}}}, "atoms_in_the_cell": {"Al": 28, "Hf": 2, "Mg": 12, "N": 16, "O": 40, "Si": 3}, "density_g_per_cm3": 3.338, "mean_coordination": 4.311, "mean_bond_length_angstrom": 1.894, "formation_energy_ev_per_atom": -2.58, "static_dielectric_constant": 10.371, "refractive_index": 1.798, "tauc_gap_ev": 4.342, "electronic_dielectric_constant": 3.152, "hse06_gap_between_levels_at_gamma_ev": 3.859, "failures": ["It gave no elastic constants. They came out unstable, which this method's noise can cause."], "structure_from_the_learned_potential": {"cubic_cell_side_angstrom": 10.541, "positions_angstrom": {"Al": [[7.758, 9.113, 3.873], [5.935, 1.54, 9.778], [4.962, 0.244, 6.821], [3.997, 7.619, 7.546], [9.79, 4.229, 1.466], [3.71, 5.1, 1.1], [9.342, 10.524, 2.074], [9.187, 3.718, 5.886], [1.529, 2.981, 0.094], [2.832, 7.102, 4.891], [5.816, 6.845, 4.701], [3.317, 2.549, 8.136], [4.313, 10.158, 0.647], [5.479, 7.348, 0.142], [7.933, 4.45, 3.837], [9.236, 1.567, 10.129], [2.673, 0.8, 5.425], [2.237, 5.398, 8.897], [9.595, 9.393, 9.292], [8.805, 6.657, 5.651], [5.085, 3.916, 3.806], [8.65, 6.721, 0.388], [1.27, 2.234, 2.885], [7.851, 3.81, 9.134], [0.94, 8.795, 6.685], [8.335, 8.919, 6.458], [6.78, 1.156, 4.225], [6.434, 6.098, 7.669]], "Hf": [[0.107, 2.873, 8.042], [10.215, 0.781, 4.959]], "Mg": [[3.945, 1.727, 2.417], [9.516, 5.923, 8.499], [6.667, 5.192, 1.57], [1.823, 8.36, 9.939], [1.619, 10.41, 1.404], [0.892, 5.129, 4.168], [2.934, 7.922, 2.287], [7.023, 2.097, 1.655], [1.981, 0.333, 8.546], [6.525, 2.929, 6.546], [0.059, 7.607, 2.442], [6.273, 9.218, 8.736]], "N": [[3.383, 1.17, 7.061], [6.306, 5.3, 3.695], [7.506, 2.33, 10.196], [8.85, 3.796, 7.623], [6.328, 4.321, 8.147], [5.0, 6.337, 6.416], [3.6, 4.471, 7.968], [4.333, 7.782, 4.009], [0.221, 0.741, 3.002], [7.432, 7.789, 5.088], [3.662, 9.963, 2.365], [9.59, 10.458, 0.29], [9.389, 5.19, 4.791], [1.824, 2.311, 9.014], [10.24, 3.117, 0.058], [1.131, 10.365, 5.806]], "O": [[5.676, 7.104, 8.903], [4.608, 2.671, 9.379], [9.734, 6.034, 1.619], [7.854, 2.967, 4.924], [5.485, 9.076, 10.54], [1.342, 8.426, 1.267], [2.817, 10.112, 10.206], [2.544, 1.974, 4.085], [9.568, 7.632, 9.761], [4.808, 3.716, 5.573], [7.006, 6.991, 0.968], [8.325, 5.251, 10.014], [8.077, 6.498, 7.265], [2.196, 1.962, 1.385], [1.55, 6.981, 3.666], [9.806, 1.151, 8.461], [0.74, 9.227, 8.441], [6.212, 1.128, 5.876], [0.042, 2.607, 5.886], [5.19, 4.844, 0.065], [4.071, 10.333, 5.031], [2.363, 4.657, 0.042], [4.041, 6.825, 1.104], [8.5, 10.22, 5.214], [2.872, 7.048, 8.891], [0.697, 5.048, 8.233], [8.182, 9.317, 8.129], [7.981, 0.884, 2.869], [2.734, 5.333, 5.364], [9.935, 7.984, 6.216], [5.87, 0.561, 8.401], [0.509, 3.822, 2.748], [3.918, 4.096, 2.496], [6.166, 9.907, 3.675], [5.244, 1.137, 0.826], [2.455, 7.869, 6.436], [4.905, 9.067, 7.301], [5.723, 2.31, 3.289], [8.113, 3.888, 2.15], [9.059, 8.863, 2.742]], "Si": [[4.019, 4.933, 6.322], [4.983, 4.229, 9.091], [4.543, 9.474, 3.74]]}}, "structure_relaxed_by_dft": {"cubic_cell_side_angstrom": 10.538, "positions_angstrom": {"Al": [[7.752, 9.123, 3.863], [5.936, 1.535, 9.778], [4.957, 0.239, 6.813], [3.977, 7.625, 7.526], [9.781, 4.226, 1.459], [3.709, 5.095, 1.106], [9.344, 10.51, 2.066], [9.186, 3.717, 5.879], [1.528, 2.986, 0.098], [2.824, 7.096, 4.88], [5.816, 6.85, 4.7], [3.315, 2.545, 8.128], [4.309, 10.167, 0.651], [5.487, 7.363, 0.156], [7.927, 4.447, 3.83], [9.234, 1.567, 10.129], [2.665, 0.798, 5.423], [2.235, 5.398, 8.9], [9.588, 9.402, 9.278], [8.801, 6.659, 5.637], [5.08, 3.912, 3.815], [8.645, 6.727, 0.383], [1.28, 2.234, 2.882], [7.845, 3.814, 9.141], [0.93, 8.798, 6.677], [8.325, 8.916, 6.45], [6.785, 1.17, 4.23], [6.43, 6.103, 7.679]], "Hf": [[0.112, 2.868, 8.034], [10.193, 0.796, 4.931]], "Mg": [[3.947, 1.731, 2.424], [9.507, 5.924, 8.49], [6.66, 5.192, 1.571], [1.815, 8.359, 9.937], [1.636, 10.405, 1.424], [0.893, 5.115, 4.166], [2.941, 7.921, 2.286], [7.026, 2.092, 1.657], [1.979, 0.333, 8.558], [6.559, 2.906, 6.581], [0.063, 7.601, 2.435], [6.267, 9.214, 8.736]], "N": [[3.372, 1.156, 7.064], [6.302, 5.301, 3.703], [7.507, 2.327, 10.189], [8.829, 3.775, 7.617], [6.325, 4.324, 8.15], [4.999, 6.34, 6.424], [3.597, 4.469, 7.967], [4.325, 7.782, 4.007], [0.24, 0.726, 2.985], [7.425, 7.798, 5.084], [3.655, 9.973, 2.366], [9.569, 10.447, 0.285], [9.38, 5.186, 4.782], [1.822, 2.316, 9.011], [10.234, 3.113, 0.053], [1.105, 10.364, 5.777]], "O": [[5.695, 7.104, 8.927], [4.608, 2.66, 9.364], [9.733, 6.033, 1.608], [7.856, 2.955, 4.915], [5.489, 9.087, 0.012], [1.348, 8.425, 1.272], [2.818, 10.104, 10.204], [2.55, 1.974, 4.083], [9.563, 7.635, 9.748], [4.823, 3.713, 5.583], [7.005, 6.991, 0.986], [8.317, 5.257, 10.01], [8.067, 6.489, 7.246], [2.205, 1.964, 1.382], [1.544, 6.963, 3.659], [9.808, 1.141, 8.463], [0.74, 9.226, 8.43], [6.214, 1.121, 5.88], [0.055, 2.619, 5.874], [5.183, 4.813, 0.08], [4.061, 10.324, 5.036], [2.363, 4.66, 0.043], [4.051, 6.82, 1.103], [8.507, 10.216, 5.21], [2.874, 7.048, 8.88], [0.692, 5.044, 8.233], [8.176, 9.314, 8.12], [7.994, 0.88, 2.878], [2.737, 5.328, 5.364], [9.929, 7.982, 6.21], [5.862, 0.556, 8.401], [0.51, 3.817, 2.737], [3.908, 4.099, 2.509], [6.161, 9.916, 3.67], [5.244, 1.147, 0.833], [2.443, 7.87, 6.424], [4.91, 9.057, 7.294], [5.725, 2.314, 3.287], [8.109, 3.884, 2.148], [9.066, 8.857, 2.747]], "Si": [[4.025, 4.93, 6.326], [4.982, 4.22, 9.09], [4.536, 9.476, 3.738]]}}, "run_times": ["melt and quench on the learned potential PET-MAD-S 1.6 (with VASP's single points, to correct its pressure), 6 runs (96 to 101 atoms): 5,374 to 10,813 s each on 4 vCPUs (AMD EPYC).", "r²SCAN+rVV10 relaxation in VASP, 6 runs (96 to 101 atoms): 194 to 459 s each on 16 vCPUs (AMD EPYC, Intel Xeon).", "r²SCAN response to a field in VASP, 4 runs (98 to 101 atoms): 695 to 4,476 s each on 16 vCPUs (AMD EPYC).", "r²SCAN+rVV10 force constants in VASP, 4 runs (98 to 101 atoms): 420 to 721 s each on 16 vCPUs (AMD EPYC).", "r²SCAN+rVV10 elastic constants in VASP, 5 runs (96 to 101 atoms): 513 to 756 s each on 16 vCPUs (AMD EPYC, Intel Xeon).", "HSE06 levels in VASP, 4 runs (98 to 101 atoms): 77 to 143 s each on 16 vCPUs (AMD EPYC, Intel Xeon).", "r²SCAN optical spectrum in VASP, 4 runs (98 to 101 atoms): 317 to 679 s each on 16 vCPUs (AMD EPYC).", "r²SCAN+rVV10 elastic constants in VASP, with no result: 838 s on 16 vCPUs (AMD EPYC)."]}